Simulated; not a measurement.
{"formula": "Li2PbThTe4", "space_group": "P2/m", "property": "electric field gradients and quadrupole couplings", "method": {"name": "r²SCAN+rVV10", "program": "dft", "known_error": "In our tests on 74 crystals, 83 quadrupole couplings of various elements lay typically 10% from the measured ones, and within 25% four times in five, though small ones can be far off."}, "notes": ["The gradients are for atoms at rest. Vzz is the tensor's principal value of largest size. A coupling is the size of eQVzz/h, for the isotope's tabulated quadrupole moment Q (Stone, IAEA, INDC(NDS)-0833, 2021). A site's number counts its element's sites in the structure's order.", "Spin–orbit coupling is left out, which can move the gradients at and beside Pb, Th and Te. In our tests it moved some heavy elements' by next to nothing, and Bi's in Bi₂Se₃ by over half.", "We haven't compared a gradient at Pb and Th with measurement, so the known error doesn't cover it.", "The remaining notes are on the crystal's structure and ground state.", "Without spin–orbit coupling, a narrow gap in r²SCAN+rVV10 of a compound of Sb, Te, Hg or Tl can be too wide as well as too narrow."], "structure": {"cell": {"a": 7.446, "b": 4.478, "c": 7.78, "beta": 109.7}, "sites": [["Li", "1a", 0, 0, 0], ["Li", "1f", 0, 0.5, 0.5], ["Pb", "1e", 0.5, 0.5, 0], ["Th", "1g", 0.5, 0, 0.5], ["Te", "2m", 0.2367, 0, 0.7358], ["Te", "2n", 0.2385, 0.5, 0.2535]], "relaxed_in": "r²SCAN+rVV10", "starting_structure": "a calculated one from the Alexandria database"}, "values": {"sites": {"Li1": {"Vzz_1e21_V_per_m2": -0.033, "asymmetry": 0.24, "Vzz_axis": "towards a neighbouring Te", "isotope": "7Li", "quadrupole_coupling_size_MHz": 0.032, "highest_NQR_line_MHz": 0.016}, "Li2": {"Vzz_1e21_V_per_m2": 0.023, "asymmetry": 0.39, "Vzz_axis": "towards a neighbouring Te", "isotope": "7Li", "quadrupole_coupling_size_MHz": 0.023, "highest_NQR_line_MHz": 0.012}, "Pb": {"Vzz_1e21_V_per_m2": 6.25, "asymmetry": 0.11}, "Th": {"Vzz_1e21_V_per_m2": -10.9, "asymmetry": 0.4, "isotope": "229Th", "quadrupole_coupling_size_MHz": 819, "highest_NQR_line_MHz": 239}, "Te1": {"Vzz_1e21_V_per_m2": -11.8, "asymmetry": 0.17}, "Te2": {"Vzz_1e21_V_per_m2": 6.65, "asymmetry": 0.04}}}, "ground_state": {"method": "r²SCAN+rVV10", "program": "dft", "energy_above_hull_meV_per_atom": 24, "magnetic_order": "none"}, "run_times": {"this_property": ["r²SCAN+rVV10 single point with electric field gradients (8 atoms, 168 k-points): 39 s on 4 vCPUs (Intel Xeon)."]}}